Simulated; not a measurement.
{"formula": "K3GaS3", "space_group": "P2_1/c", "property": "band gap under pressure", "method": {"name": "r²SCAN+rVV10, from cells of slightly less and more volume with the shape and atoms relaxed, at 0 K", "program": "dft", "known_error": "In our tests of r²SCAN on nine mostly stiff crystals without moments, the gap's dE/d ln V was on average 1.0 eV from the measured one and its dE/dP 7 meV per GPa, though a soft crystal's error per GPa can be many times that."}, "notes": ["The remaining notes are on the crystal's structure and ground state.", "The gap in r²SCAN+rVV10 is typically 20 to 30% too narrow, by our tests."], "values": {"gap_slope_with_pressure_meV_per_GPa": 175, "gap_slope_with_log_volume_eV": -3.96, "least_direct_gap_slope_with_log_volume_eV": -3.96, "hydrostatic_bulk_modulus_GPa": 22.5}, "structure": {"cell": {"a": 7.695, "b": 12.374, "c": 10.015, "beta": 127.35}, "sites": [["K", "4e", 0.1224, 0.1234, 0.4752], ["K", "4e", 0.1586, 0.093, 0.8909], ["K", "4e", 0.3625, 0.6864, 0.5746], ["Ga", "4e", 0.4359, 0.0618, 0.3357], ["S", "4e", 0.1535, 0.1786, 0.1894], ["S", "4e", 0.3448, 0.6075, 0.8767], ["S", "4e", 0.3725, 0.5504, 0.2652]], "relaxed_in": "r²SCAN+rVV10", "starting_structure": "a calculated one from the Materials Project"}, "ground_state": {"method": "r²SCAN+rVV10", "program": "dft", "energy_above_hull_meV_per_atom": 0, "band_gap_eV": 3.42, "magnetic_order": "none"}, "notes_on_the_results": {"notes": ["With 2% less and more volume (steps of 0.02 in ln V), and the shape and atoms relaxed, the pressure changes by +0.48 and −0.42 GPa, which is a bulk modulus of 22.5 GPa. Each 1% of volume changes a by 0.31%, b by 0.53% and c by 0.21%, and the angles too.", "The r²SCAN+rVV10 gap changes by +80 meV when squeezed and by −79 meV when stretched, so dE/d ln V is −3.96 eV and dE/dP is 175.5 meV per GPa.", "The least direct gap changes by +80 meV when squeezed and by −78 meV when stretched, so its dE/d ln V is −3.96 eV and its dE/dP is 175.6 meV per GPa."]}, "run_times": {"this_property": ["r²SCAN+rVV10 relaxation in a fixed cell, 7 runs (28 atoms, 63 k-points): from 26 s (3 steps) to 56 s (5 steps) on 16 vCPUs (AMD EPYC), summing to 4.7 min.", "r²SCAN+rVV10 single point with band energies, 3 runs (28 atoms, 12 k-points, bands at 41 k-points): 17 to 21 s each on 16 vCPUs (AMD EPYC), summing to 57 s.", "Together these used 91 vCPU-minutes."]}}